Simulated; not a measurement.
{"formula": "SrIrF6·2H2O", "space_group": "P2_1/c", "property": "magnetic ordering temperature, exchange couplings and magnons", "method": {"name": "r²SCAN fit to collinear orders' energies, with a classical Monte Carlo", "program": "The DFT code and UppASD 6.0.2", "known_error": "On insulators in our tests, it came within a quarter of the measured ordering temperature for 8 of 17, and was mostly too high."}, "notes": ["These values belong to the calculated collinear order, which may well not be the real one, and another order would have others.", "The couplings are from the energies of collinear orders, with the relaxed crystal held. 14 runs were made, in cells of up to 112 atoms. The k-meshes have 16 to 36 points.", "The Curie–Weiss temperature is much rougher than an ordering temperature, and can have the wrong sign where couplings compete.", "With the same couplings, quantum spins S would have mean-field and Curie–Weiss temperatures (S + 1)/S times as large as these classical ones.", "The values leave out spin–orbit coupling.", "The remaining notes are on the crystal's structure and ground state.", "The magnetic orders were compared without spin–orbit coupling, which is strong on Ir, and can change which is lowest.", "r²SCAN can choose the wrong magnetic order, or give one to a crystal that really has none."], "caution": "Some of these results are doubtful; see the notes after them.", "structure": {"cell": {"a": 6.024, "b": 9.692, "c": 11.803, "beta": 110.34}, "sites": [["Sr", "4e", 0.2362, 0.178, 0.0521], ["Ir", "4e", 0.1349, 0.5387, 0.2286], ["O", "4e", 0.192, 0.5878, 0.5888], ["O", "4e", 0.4336, 0.7023, 0.0109], ["H", "4e", 0.2128, 0.601, 0.6741], ["H", "4e", 0.2974, 0.6538, 0.5704], ["H", "4e", 0.3227, 0.6502, 0.9438], ["H", "4e", 0.5311, 0.1444, 0.4183], ["F", "4e", 0.0111, 0.1637, 0.1912], ["F", "4e", -0.0145, 0.6318, 0.0785], ["F", "4e", 0.1591, 0.5716, 0.8089], ["F", "4e", 0.2897, 0.0504, 0.8825], ["F", "4e", 0.2876, 0.0889, 0.6553], ["F", "4e", 0.4232, 0.6544, 0.2613]], "relaxed_in": "r²SCAN", "starting_structure": "a measured one from the Crystallography Open Database"}, "values": {"curie_temperature_K": null}, "ground_state": {"method": "r²SCAN", "program": "dft", "energy_above_hull_meV_per_atom": 96, "magnetic_order": "ferromagnetic", "kind_of_order_is_decided_in_this_method": false}, "notes_on_the_results": {"notes": ["The fit is too poor for any of the figures below to be given as a value. Such a misfit comes from couplings of more than two spins, from orbitals that are filled differently in different orders, or from longer couplings than could be fitted.", "They are fitted to E = −Σ J e·e over pairs of unit vectors, so a positive J favours parallel spins. There are 7 couplings, out to 7.2 Å, which take in those of longer bonds. Of the couplings, 3 are too small to tell from none, and taken as none. The fit misses the energies by 0.01 meV per spin, where those energies span 0.13 meV per spin. The spins are Ir 1.0 μB, by the orders' net moments.", "The chief couplings in meV, each with the first atom's number of such neighbours: Ir–Ir −0.08 (1 at 5.12 Å), +0.01 (2 at 6.02 Å), +0.02 (2 at 6.45 Å), +0.01 (2 at 7.18 Å).", "All of one atom's couplings add up to: Ir +0.01 meV.", "Cooled in UppASD, the model ends in a spiral with a period of about 18 Å, 0.06 meV per spin below this order. That gain is 89.6% of the cooled state's energy. In that state the Ir–Ir pairs at 5.12 Å that are parallel in this order have a mean cosine of −0.96, and the Ir–Ir pairs at 6.02 Å that are parallel in this order have a mean cosine of +0.42.", "In a classical Monte Carlo (UppASD) the cooled state orders at 0.20 K, against 0.52 K in mean field. That state isn't the collinear order that was calculated. The Curie–Weiss temperature is +0.05 K for these classical spins.", "The remaining notes are on the crystal's structure and ground state.", "Learned potentials relaxed some other structures of this formula and put them higher, and DFT didn't calculate them, so one may still be lower.", "The magnetic order is undecided, since the lowest states are too close to rank with confidence.", "Without a U, the gap in r²SCAN of a compound with moments on an open d shell can be several times too narrow."]}, "run_times": {"this_property": ["r²SCAN single point, 14 runs (spin-polarised): from 28 s (56 atoms, 36 k-points) to 62 s (112 atoms, 3×3×3 k-mesh) on 16 vCPUs (AMD EPYC), summing to 11 min.", "UppASD, classical Heisenberg Monte Carlo temperature scan with the model's ground state (4 spins and 14 couplings per cell, supercells of some thousands of spins): 30 s on 16 vCPUs (AMD EPYC).", "Together these used 3.1 vCPU-hours."]}}